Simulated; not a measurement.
{"series": "Ions by the loss of X from Nb(O)X3, in the gas", "what_changes": "the ligand X", "about": "These values are gathered from the members' own records, and the series may have further members that aren't given here. A pair of members is compared in the methods that have both. The methods disagree on it if two put it in opposite orders, each by more than any stated margin, and it's otherwise too close to tell if one is within that margin. Signs are counted likewise. A percentage is null where the mean size is within the margin. Agreement between methods doesn't show that they're right.", "quantities": [{"quantity": "the threshold at 0 K of dissociative attachment, with the electron on what is lost, in eV", "methods_and_checks": ["A threshold is the least energy that an electron has to bring for the parts at rest, with no barrier or resonance calculated, and a negative one means that the step gives out energy. Single points in PySCF, in a triple-zeta basis with diffuse functions (quadruple zeta for CCSD(T)), on ωB97X-D3(BJ) structures, with a shared spin–orbit shift and, unless the value is vertical, zero-point energy. A member may never have been made. Each ion has the lowest form that any start reached. Other isomers weren't searched for, and may lie lower. Thresholds of attachment aren't checked against measurements."], "members": [{"member": "e⁻ + Nb(O)H3 → Nb(O)H2 + H⁻ (X = H)", "ωB97M-V": 2.13, "PBE0-D3(BJ)": 2.21, "r²SCAN-D4": 2.2, "B2GP-PLYP-D3(BJ)": 2.37, "CCSD(T)": 2.23}, {"member": "e⁻ + Nb(O)Me3 → Nb(O)Me2 + CH3⁻ (X = Me)", "ωB97M-V": 3.04, "PBE0-D3(BJ)": 3.11, "r²SCAN-D4": 3.08, "B2GP-PLYP-D3(BJ)": 3.14, "CCSD(T)": 3.07}, {"member": "e⁻ + Nb(O)Et3 → Nb(O)Et2 + C2H5⁻ (X = Et)", "note": "Nb(O)Et2 has 2 further Nb–H contacts at a bonding distance (2.11 Å).", "ωB97M-V": 2.88, "PBE0-D3(BJ)": 2.98, "r²SCAN-D4": 2.93, "B2GP-PLYP-D3(BJ)": 3.08}, {"member": "e⁻ + NbOF3 → NbOF2 + F⁻ (X = F)", "ωB97M-V": 2.84, "PBE0-D3(BJ)": 2.89, "r²SCAN-D4": 3.02, "B2GP-PLYP-D3(BJ)": 2.86, "CCSD(T)": 2.87}, {"member": "e⁻ + NbOCl3 → NbOCl2 + Cl⁻ (X = Cl)", "ωB97M-V": 0.81, "PBE0-D3(BJ)": 0.95, "r²SCAN-D4": 1.04, "B2GP-PLYP-D3(BJ)": 1.04, "CCSD(T)": 0.94}, {"member": "e⁻ + NbOBr3 → NbOBr2 + Br⁻ (X = Br)", "ωB97M-V": 0.39, "PBE0-D3(BJ)": 0.55, "r²SCAN-D4": 0.63, "B2GP-PLYP-D3(BJ)": 0.73, "CCSD(T)": 0.52}, {"member": "e⁻ + NbO(NH2)3 → NbO(NH2)2 + NH2⁻ (X = NH2, amido)", "note": "NbO(NH2)3 keeps 1 imaginary mode, of up to 79i cm⁻¹, which pushing the atoms that way didn't remove.", "ωB97M-V": 3.33, "PBE0-D3(BJ)": 3.39, "r²SCAN-D4": 3.36, "B2GP-PLYP-D3(BJ)": 3.4, "CCSD(T)": 3.3}, {"member": "e⁻ + NbO(OH)3 → NbO(OH)2 + OH⁻ (X = OH, hydroxo)", "ωB97M-V": 3.36, "PBE0-D3(BJ)": 3.43, "r²SCAN-D4": 3.47, "B2GP-PLYP-D3(BJ)": 3.4, "CCSD(T)": 3.34}, {"member": "e⁻ + NbO(OMe)3 → NbO(OMe)2 + OCH3⁻ (X = OMe, methoxo)", "ωB97M-V": 3.06, "PBE0-D3(BJ)": 3.06, "r²SCAN-D4": 3.09, "B2GP-PLYP-D3(BJ)": 3.19}], "agreement": {"margin": 0.05, "all methods": {"on_each_member's_sign": {"agree": 9, "disagree": 0}, "on_each_pair's_order": {"agree": 33, "disagree": 1, "too_close_to_tell": 2}}, "PBE0-D3(BJ) against ωB97M-V": {"on_each_member's_sign": {"agree": 9, "disagree": 0}, "on_each_pair's_order": {"agree": 33, "disagree": 0, "too_close_to_tell": 3}, "mean_difference": 0.0811, "mean_absolute_difference_as_percent_of_the_mean_size": 3.3, "mean_absolute_difference_in_changes_between_members_as_percent_of_their_mean_size": 4.7}, "r²SCAN-D4 against ωB97M-V": {"on_each_member's_sign": {"agree": 9, "disagree": 0}, "on_each_pair's_order": {"agree": 33, "disagree": 0, "too_close_to_tell": 3}, "mean_difference": 0.109, "mean_absolute_difference_as_percent_of_the_mean_size": 4.5, "mean_absolute_difference_in_changes_between_members_as_percent_of_their_mean_size": 8.3}, "B2GP-PLYP-D3(BJ) against ωB97M-V": {"on_each_member's_sign": {"agree": 9, "disagree": 0}, "on_each_pair's_order": {"agree": 33, "disagree": 0, "too_close_to_tell": 3}, "mean_difference": 0.152, "mean_absolute_difference_as_percent_of_the_mean_size": 6.3, "mean_absolute_difference_in_changes_between_members_as_percent_of_their_mean_size": 10.7}, "CCSD(T) against ωB97M-V": {"on_each_member's_sign": {"agree": 7, "disagree": 0}, "on_each_pair's_order": {"agree": 20, "disagree": 0, "too_close_to_tell": 1}, "mean_difference": 0.0529, "mean_absolute_difference_as_percent_of_the_mean_size": 3.0, "mean_absolute_difference_in_changes_between_members_as_percent_of_their_mean_size": 5.7}}}, {"quantity": "the threshold at 0 K of dissociative ionisation, in eV", "methods_and_checks": ["A threshold is the least energy that an electron has to bring for the parts at rest, with no barrier or resonance calculated, and a negative one means that the step gives out energy. Single points in PySCF, in a triple-zeta basis with diffuse functions (quadruple zeta for CCSD(T)), on ωB97X-D3(BJ) structures, with a shared spin–orbit shift and, unless the value is vertical, zero-point energy. A member may never have been made. Each ion has the lowest form that any start reached. Other isomers weren't searched for, and may lie lower. The check that follows covers only the members that are marked as within it. On 16 measured thresholds of dissociative ionisation (of halomethanes, three hydrides and three carbonyls), ωB97M-V is off by a mean of 0.25 eV (2.1%), which passes the limit of 3% that was set beforehand, as do its trends."], "members": [{"member": "e⁻ + Nb(O)H3 → Nb(O)H2⁺ (rearranged) + H + 2 e⁻ (X = H)", "note": "Nb(O)H2⁺ has 1 new H–H contact at a bonding distance (0.78 Å). So this value isn't comparable with an intact ion's. The singlet of Nb(O)H2⁺ lies too close to its triplet to be sure of its spin.", "ωB97M-V": 10.74, "PBE0-D3(BJ)": 10.65, "r²SCAN-D4": 10.89, "B2GP-PLYP-D3(BJ)": 10.69, "CCSD(T)": 10.85}, {"member": "e⁻ + Nb(O)Me3 → Nb(O)Me2⁺ + CH3 + 2 e⁻ (X = Me)", "ωB97M-V": 10.46, "PBE0-D3(BJ)": 10.36, "r²SCAN-D4": 10.24, "B2GP-PLYP-D3(BJ)": 10.33, "CCSD(T)": 10.45}, {"member": "e⁻ + Nb(O)Et3 → Nb(O)Et2⁺ + C2H5 + 2 e⁻ (X = Et)", "ωB97M-V": 9.06, "PBE0-D3(BJ)": 8.97, "r²SCAN-D4": 8.86, "B2GP-PLYP-D3(BJ)": 9.06}, {"member": "e⁻ + NbOF3 → NbOF2⁺ + F + 2 e⁻ (X = F)", "ωB97M-V": 15.01, "PBE0-D3(BJ)": 14.93, "r²SCAN-D4": 15.03, "B2GP-PLYP-D3(BJ)": 14.96, "CCSD(T)": 15.03}, {"member": "e⁻ + NbOCl3 → NbOCl2⁺ + Cl + 2 e⁻ (X = Cl)", "ωB97M-V": 13.13, "PBE0-D3(BJ)": 13.1, "r²SCAN-D4": 13.14, "B2GP-PLYP-D3(BJ)": 13.09, "CCSD(T)": 13.12}, {"member": "e⁻ + NbOBr3 → NbOBr2⁺ + Br + 2 e⁻ (X = Br)", "ωB97M-V": 12.21, "PBE0-D3(BJ)": 12.26, "r²SCAN-D4": 12.31, "B2GP-PLYP-D3(BJ)": 12.28, "CCSD(T)": 12.26}, {"member": "e⁻ + NbO(NH2)3 → NbO(NH2)2⁺ + NH2 + 2 e⁻ (X = NH2, amido)", "note": "NbO(NH2)3 keeps 1 imaginary mode, of up to 79i cm⁻¹, which pushing the atoms that way didn't remove.", "ωB97M-V": 11.04, "PBE0-D3(BJ)": 10.92, "r²SCAN-D4": 10.84, "B2GP-PLYP-D3(BJ)": 10.95, "CCSD(T)": 11.03}, {"member": "e⁻ + NbO(OH)3 → NbO(OH)2⁺ + OH + 2 e⁻ (X = OH, hydroxo)", "ωB97M-V": 12.73, "PBE0-D3(BJ)": 12.62, "r²SCAN-D4": 12.64, "B2GP-PLYP-D3(BJ)": 12.68, "CCSD(T)": 12.78}, {"member": "e⁻ + NbO(OMe)3 → NbO(OMe)2⁺ + OCH3 + 2 e⁻ (X = OMe, methoxo)", "ωB97M-V": 11.68, "PBE0-D3(BJ)": 11.53, "r²SCAN-D4": 11.48, "B2GP-PLYP-D3(BJ)": 11.66}], "agreement": {"margin": 0.05, "all methods": {"on_each_member's_sign": {"agree": 9, "disagree": 0}, "on_each_pair's_order": {"agree": 35, "disagree": 0, "too_close_to_tell": 1}}, "PBE0-D3(BJ) against ωB97M-V": {"on_each_member's_sign": {"agree": 9, "disagree": 0}, "on_each_pair's_order": {"agree": 36, "disagree": 0}, "mean_difference": -0.08, "mean_absolute_difference_as_percent_of_the_mean_size": 0.8, "mean_absolute_difference_in_changes_between_members_as_percent_of_their_mean_size": 3.1}, "r²SCAN-D4 against ωB97M-V": {"on_each_member's_sign": {"agree": 9, "disagree": 0}, "on_each_pair's_order": {"agree": 35, "disagree": 0, "too_close_to_tell": 1}, "mean_difference": -0.07, "mean_absolute_difference_as_percent_of_the_mean_size": 1.1, "mean_absolute_difference_in_changes_between_members_as_percent_of_their_mean_size": 8.2}, "B2GP-PLYP-D3(BJ) against ωB97M-V": {"on_each_member's_sign": {"agree": 9, "disagree": 0}, "on_each_pair's_order": {"agree": 36, "disagree": 0}, "mean_difference": -0.04, "mean_absolute_difference_as_percent_of_the_mean_size": 0.5, "mean_absolute_difference_in_changes_between_members_as_percent_of_their_mean_size": 3.1}, "CCSD(T) against ωB97M-V": {"on_each_member's_sign": {"agree": 7, "disagree": 0}, "on_each_pair's_order": {"agree": 21, "disagree": 0}, "mean_difference": 0.0286, "mean_absolute_difference_as_percent_of_the_mean_size": 0.3, "mean_absolute_difference_in_changes_between_members_as_percent_of_their_mean_size": 2.7}}}, {"quantity": "the threshold at 0 K of dissociative attachment, with the electron on what remains, in eV", "methods_and_checks": ["A threshold is the least energy that an electron has to bring for the parts at rest, with no barrier or resonance calculated, and a negative one means that the step gives out energy. Single points in PySCF, in a triple-zeta basis with diffuse functions (quadruple zeta for CCSD(T)), on ωB97X-D3(BJ) structures, with a shared spin–orbit shift and, unless the value is vertical, zero-point energy. A member may never have been made. Each ion has the lowest form that any start reached. Other isomers weren't searched for, and may lie lower. Thresholds of attachment aren't checked against measurements."], "members": [{"member": "e⁻ + Nb(O)H3 → Nb(O)H2⁻ + H (X = H)", "ωB97M-V": 1.37, "PBE0-D3(BJ)": 1.29, "r²SCAN-D4": 1.43, "B2GP-PLYP-D3(BJ)": 1.5, "CCSD(T)": 1.47}, {"member": "e⁻ + Nb(O)Me3 → Nb(O)Me2⁻ + CH3 (X = Me)", "note": "The methods disagree on the spin of Nb(O)Me2⁻: the singlet is lower in B2GP-PLYP-D3(BJ), by up to 0.05 eV. The relaxed Nb(O)Me2⁻ is taken as the triplet in every method.", "ωB97M-V": 2.05, "PBE0-D3(BJ)": 2.05, "r²SCAN-D4": 2.05, "B2GP-PLYP-D3(BJ)": 2.18, "CCSD(T)": 2.09}, {"member": "e⁻ + Nb(O)Et3 → Nb(O)Et2⁻ (rearranged) + C2H5 (X = Et)", "note": "Nb(O)Et2⁻ has 2 stretched or broken Nb–H bonds (3.33 Å). So this value isn't comparable with an intact ion's. The methods disagree on the spin of Nb(O)Et2⁻: the triplet is lower in PBE0-D3(BJ) and r²SCAN-D4, by up to 0.09 eV. The relaxed Nb(O)Et2⁻ is taken as the singlet in every method.", "ωB97M-V": 1.94, "PBE0-D3(BJ)": 2.05, "r²SCAN-D4": 1.97, "B2GP-PLYP-D3(BJ)": 2.03}, {"member": "e⁻ + NbOF3 → NbOF2⁻ + F (X = F)", "ωB97M-V": 4.58, "PBE0-D3(BJ)": 4.68, "r²SCAN-D4": 4.95, "B2GP-PLYP-D3(BJ)": 4.68, "CCSD(T)": 4.57}, {"member": "e⁻ + NbOCl3 → NbOCl2⁻ + Cl (X = Cl)", "note": "The singlet of NbOCl2⁻ lies too close to its triplet to be sure of its spin.", "ωB97M-V": 2.23, "PBE0-D3(BJ)": 2.35, "r²SCAN-D4": 2.59, "B2GP-PLYP-D3(BJ)": 2.55, "CCSD(T)": 2.39}, {"member": "e⁻ + NbOBr3 → NbOBr2⁻ + Br (X = Br)", "ωB97M-V": 1.28, "PBE0-D3(BJ)": 1.54, "r²SCAN-D4": 1.8, "B2GP-PLYP-D3(BJ)": 1.81, "CCSD(T)": 1.54}, {"member": "e⁻ + NbO(NH2)3 → NbO(NH2)2⁻ + NH2 (X = NH2, amido)", "note": "NbO(NH2)3 keeps 1 imaginary mode, of up to 79i cm⁻¹, which pushing the atoms that way didn't remove.", "ωB97M-V": 3.37, "PBE0-D3(BJ)": 3.44, "r²SCAN-D4": 3.44, "B2GP-PLYP-D3(BJ)": 3.41, "CCSD(T)": 3.27}, {"member": "e⁻ + NbO(OH)3 → NbO(OH)2⁻ + OH (X = OH, hydroxo)", "ωB97M-V": 4.1, "PBE0-D3(BJ)": 4.18, "r²SCAN-D4": 4.3, "B2GP-PLYP-D3(BJ)": 4.19, "CCSD(T)": 4.07}, {"member": "e⁻ + NbO(OMe)3 → NbO(OMe)2⁻ + OCH3 (X = OMe, methoxo)", "ωB97M-V": 3.65, "PBE0-D3(BJ)": 3.71, "r²SCAN-D4": 3.79, "B2GP-PLYP-D3(BJ)": 3.87}], "agreement": {"margin": 0.05, "all methods": {"on_each_member's_sign": {"agree": 9, "disagree": 0}, "on_each_pair's_order": {"agree": 34, "disagree": 1, "too_close_to_tell": 1}}, "PBE0-D3(BJ) against ωB97M-V": {"on_each_member's_sign": {"agree": 9, "disagree": 0}, "on_each_pair's_order": {"agree": 34, "disagree": 1, "too_close_to_tell": 1}, "mean_difference": 0.08, "mean_absolute_difference_as_percent_of_the_mean_size": 3.6, "mean_absolute_difference_in_changes_between_members_as_percent_of_their_mean_size": 7.1}, "r²SCAN-D4 against ωB97M-V": {"on_each_member's_sign": {"agree": 9, "disagree": 0}, "on_each_pair's_order": {"agree": 35, "disagree": 1}, "mean_difference": 0.194, "mean_absolute_difference_as_percent_of_the_mean_size": 7.1, "mean_absolute_difference_in_changes_between_members_as_percent_of_their_mean_size": 14.7}, "B2GP-PLYP-D3(BJ) against ωB97M-V": {"on_each_member's_sign": {"agree": 9, "disagree": 0}, "on_each_pair's_order": {"agree": 35, "disagree": 1}, "mean_difference": 0.183, "mean_absolute_difference_as_percent_of_the_mean_size": 6.7, "mean_absolute_difference_in_changes_between_members_as_percent_of_their_mean_size": 11.3}, "CCSD(T) against ωB97M-V": {"on_each_member's_sign": {"agree": 7, "disagree": 0}, "on_each_pair's_order": {"agree": 20, "disagree": 1}, "mean_difference": 0.06, "mean_absolute_difference_as_percent_of_the_mean_size": 3.7, "mean_absolute_difference_in_changes_between_members_as_percent_of_their_mean_size": 9.4}}}]}